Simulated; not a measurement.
{"formula": "BaInF5", "space_group": "C2/c", "property": "band gap under pressure", "method": {"name": "r²SCAN, from cells of slightly less and more volume with the shape and atoms relaxed, at 0 K", "program": "dft", "known_error": "In our tests of r²SCAN on nine mostly stiff crystals without moments, the gap's dE/d ln V was on average 1.0 eV from the measured one and its dE/dP 7 meV per GPa, though a soft crystal's error per GPa can be many times that."}, "notes": ["The remaining notes are on the crystal's structure and ground state.", "The gap of a halide in r²SCAN is typically 25 to 35% too narrow, by our tests."], "caution": "Some of these results are doubtful; see the notes after them.", "structure": {"cell": {"a": 10.047, "b": 7.243, "c": 8.423, "beta": 114.93}, "sites": [["Ba", "4e", 0, 0.4564, 0.25], ["In", "4a", 0, 0, 0], ["F", "4e", 0, 0.0667, 0.25], ["F", "8f", 0.0086, 0.2856, 0.9735], ["F", "8f", 0.2218, 0.0152, 0.613]], "relaxed_in": "r²SCAN", "starting_structure": "a calculated one from the Alexandria database"}, "values": {"gap_slope_with_pressure_meV_per_GPa": null, "gap_slope_with_log_volume_eV": null, "least_direct_gap_slope_with_log_volume_eV": null, "hydrostatic_bulk_modulus_GPa": 54.7}, "ground_state": {"method": "r²SCAN", "program": "dft", "energy_above_hull_meV_per_atom": 69, "band_gap_eV": 6.0, "magnetic_order": "none"}, "notes_on_the_results": {"notes": ["With 2% less and more volume (steps of 0.02 in ln V), and the shape and atoms relaxed, the pressure changes by +1.08 and −1.11 GPa, which is a bulk modulus of 54.7 GPa. Each 1% of volume changes a by 0.17%, b by 0.40% and c by 0.31%, and the angles too.", "The r²SCAN gap changes by +30 meV when squeezed and by −41 meV when stretched. Those make no single slope. The squeezed side alone gives a dE/d ln V of −1.50 eV and the stretched side −2.03, and neither counts as a result.", "The least direct gap changes by +30 meV when squeezed and by −41 meV when stretched. Those make no single slope. The squeezed side alone gives a dE/d ln V of −1.50 eV and the stretched side −2.03, and neither counts as a result.", "The remaining notes are on the crystal's structure and ground state.", "Another structure of this formula, one from the Materials Project in space group P2_1/c, lies 48 meV per atom below the crystal."]}, "run_times": {"this_property": ["r²SCAN relaxation in a fixed cell, 9 runs (14 atoms, 144 k-points): from 6 s (1 step) to 21 s (5 steps) on 16 vCPUs, summing to 2.4 min.", "r²SCAN single point with band energies, 3 runs (14 atoms, 45 k-points, bands at 58 k-points): 6 to 29 s each on 16 vCPUs, summing to 42 s.", "Together these used 49 vCPU-minutes."]}}